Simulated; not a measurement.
{"material": "amorphous Al₂O₃", "defect": "interstitial N", "method": "These results are calculated by density functional theory, in the hybrid HSE06 unless a key names another functional. The film is modelled by 6 periodic cells, with no surface, which were chosen from 8 for a low energy and a wide gap. First the learned potential PET-MAD-S 1.6 quenched them from the melt at about 60 K/ps, with springs to keep hot anions from pairing. r²SCAN then aged each by keeping whichever of over 100 local disturbances lowered it, and r²SCAN+rVV10 relaxed it to zero stress. Plain r²SCAN then relaxed its atoms once more. Each site is a random hollow of a cell. The film only relaxes about the defect, and isn't melted or annealed with it, so an impurity that was there during growth may be bonded otherwise. The search can move the defect by a bond or more, and to another place at each charge. Our plane-wave PAW DFT code relaxed each charge at fixed volume and spin, first in r²SCAN (500 eV) from distorted starts and from the neighbouring charges' structures, and then in HSE06 (450 eV) from the best of those, at the k-point (¼, ¼, ¼), with Γ too for the band edges. Spin–orbit coupling and zero-point motion are left out. Charged cells have Kumagai and Oba's correction, and vertical levels that of Gake et al., both in our own code, with the film's dielectric constants from perturbation theory in r²SCAN, at Γ in one to three of its cells.", "known_error": "In our tests, mostly on vacancies, H and main-group guests in oxides and nitrides, a site's thermodynamic level in HSE06 moved by 0.05 eV in VASP at the same structures (root mean square), by 0.2 in a cell four times as large, and by 0.2 with 60% more starts, which moved a mean of six sites by 0.1. Most hardly moved, and a few by 1 eV or more. Those starts moved HSE06's vertical levels by 0.4 eV, and formation energies in both HSE06 and r²SCAN by 0.2, apart from two sites in Si₃N₄. Where we compared them, HSE06's gaps of such cells lay from about 1.5 eV under measured ones (SiO₂ and AlN) to about 1 over (Nb₂O₅), so whether a level near an edge is in a real film's gap isn't settled.", "check_against_measurements": "In HSE06, eleven vertical levels in amorphous oxides were 0.9 eV from measured absorption, photoemission and detrapping energies (root mean square), which misses our bar of 0.6, though an absorption also has the attraction that these leave out. The error in a change was 1.2 eV, against 2.1 for predicting none. HSE06's thermodynamic levels in two silicate glasses failed against redox potentials in melts: under 80% of pairs were in order, and changes were worse than predicting none. A melt compensates each charge and these cells don't, and the errors follow the defect's charge, by about 1 eV for each unit.", "definitions": "A level is the Fermi level at which two relaxed charges are equal in energy, whatever barrier lies between them. A vertical level keeps the atoms of its first charge, and has no attraction between electron and hole. Each method's edges are its own highest filled and lowest empty levels of the same cell with nothing added. They can be tail states, and they and the film's own traps can lie on the miscoordinated atoms that a fast quench leaves. U is the level at which a charge gains an electron less that at which it loses one. It is given only at sites where every carrier is on or beside the defect, so its mean needn't be the difference of the mean levels. A carrier counts as spread if under about half of it lies in a sphere of 15 atoms' volume. So small a cell can't hold a shallow, hydrogen-like state. A state with no unpaired electron is spin-restricted. Each method has its own state of each charge, which is the lowest that it found, except that one with a spread carrier has to be 0.7 eV lower to count, and one with a carrier trapped elsewhere 0.5 eV. Charges that weren't tried can be lower, as the film itself can trap further carriers. A bond is any contact within 0.45 Å of the covalent radii's sum that no third atom bridges at over 80°. Formation energies have the Fermi level at the method's own valence edge, and exchange atoms with N₂ molecules. They leave out what the glass itself gained, where undoing the defect shows a gain. An atom's spin or share is that in its Voronoi cell.", "charges_tried": ["+1", "0", "−1", "−2", "−3"], "site": "4 of 6", "place_angstrom": [5.95, 1.74, 5.57], "the_host_cells_atoms_by_number_of_bonds_in_r2scan": {"Al": {"4": 21, "5": 19, "6": 4}, "O": {"2": 3, "3": 55, "4": 8}}, "structure_before_relaxing_made_from_the_r2scan_host": {"lattice_angstrom": [[10.424, -0.027, -0.093], [-0.027, 10.313, 0.183], [-0.093, 0.183, 10.787]], "positions_angstrom": {"Al1": [9.85, 7.89, 7.23], "Al2": [8.38, 10.27, 3.46], "Al3": [8.18, 6.14, 5.24], "Al4": [0.93, 5.05, 7.98], "Al5": [5.69, 5.9, 3.45], "Al6": [1.79, 2.8, 6.66], "Al7": [2.08, 7.62, 9.2], "Al8": [0.08, 8.21, 1.06], "Al9": [9.79, 3.28, 1.02], "Al10": [8.71, 2.98, 4.95], "Al11": [10.12, 2.55, 9.22], "Al12": [8.47, 6.77, 2.45], "Al13": [10.08, 0.54, 0.66], "Al14": [3.24, 4.98, 10.33], "Al15": [7.33, 9.26, 1.21], "Al16": [2.07, 2.69, 1.3], "Al17": [3.7, 8.1, 3.71], "Al18": [0.57, 10.31, 8.27], "Al19": [4.55, 8.71, 7.82], "Al20": [1.11, 3.77, 4.0], "Al21": [7.0, 4.53, 1.14], "Al22": [7.27, 2.22, 7.83], "Al23": [0.56, 6.94, 4.16], "Al24": [3.09, 0.66, 7.78], "Al25": [1.94, 8.87, 6.0], "Al26": [5.42, 0.74, 9.89], "Al27": [2.8, 9.81, 0.2], "Al28": [8.32, 0.25, 6.35], "Al29": [4.83, 7.76, 10.85], "Al30": [5.78, 5.76, 9.36], "Al31": [1.36, 9.85, 2.83], "Al32": [8.49, 5.01, 8.98], "Al33": [4.83, 2.98, 2.82], "Al34": [5.96, 4.3, 5.68], "Al35": [7.58, 2.14, 2.01], "Al36": [8.29, 9.9, 9.42], "Al37": [4.92, 10.07, 2.38], "Al38": [0.58, 5.84, 0.12], "Al39": [6.44, 8.54, 5.09], "Al40": [7.16, 7.53, 7.83], "Al41": [3.32, 6.19, 6.44], "Al42": [2.79, 5.4, 2.52], "Al43": [4.75, 3.17, 8.2], "Al44": [2.83, 1.24, 3.98], "O45": [5.56, 4.17, 3.92], "O46": [1.97, 10.01, 4.57], "O47": [4.52, 1.31, 3.33], "O48": [7.72, 4.46, 5.35], "O49": [6.88, 5.97, 2.14], "O50": [10.33, 3.52, 5.09], "O51": [4.58, 10.24, 8.76], "O52": [5.96, 8.41, 6.79], "O53": [3.22, 9.2, 2.4], "O54": [8.24, 1.85, 3.64], "O55": [3.39, 2.39, 7.51], "O56": [9.81, 0.73, 9.14], "O57": [4.82, 5.53, 5.99], "O58": [9.09, 9.28, 0.43], "O59": [5.7, 8.5, 1.32], "O60": [8.51, 8.28, 8.72], "O61": [3.24, 8.37, 10.4], "O62": [0.69, 3.5, 2.28], "O63": [7.19, 5.14, 10.3], "O64": [3.4, 7.29, 7.88], "O65": [0.7, 7.7, 10.39], "O66": [2.95, 3.34, 10.73], "O67": [8.33, 1.98, 6.3], "O68": [3.35, 9.64, 6.79], "O69": [8.52, 3.22, 8.68], "O70": [0.81, 8.07, 2.81], "O71": [9.85, 5.92, 7.98], "O72": [3.28, 3.71, 2.51], "O73": [7.43, 0.41, 7.87], "O74": [9.67, 6.57, 1.18], "O75": [8.33, 7.39, 6.39], "O76": [7.07, 5.76, 8.03], "O77": [0.75, 3.31, 8.11], "O78": [4.43, 4.73, 8.86], "O79": [4.77, 5.8, 0.14], "O80": [2.07, 4.93, 6.65], "O81": [6.86, 10.19, 10.44], "O82": [9.73, 9.74, 6.96], "O83": [2.08, 0.24, 9.22], "O84": [9.32, 6.28, 3.92], "O85": [8.41, 3.87, 1.92], "O86": [2.13, 5.55, 0.95], "O87": [8.74, 1.76, 0.73], "O88": [8.11, 8.49, 2.66], "O89": [1.13, 9.77, 0.95], "O90": [5.97, 3.09, 6.9], "O91": [7.7, 9.79, 5.05], "O92": [1.84, 5.76, 9.33], "O93": [1.09, 8.53, 7.98], "O94": [2.3, 2.68, 4.87], "O95": [6.9, 0.36, 2.12], "O96": [0.58, 2.12, 0.19], "O97": [2.08, 1.26, 2.37], "O98": [9.89, 4.59, 10.34], "O99": [0.5, 7.74, 5.73], "O100": [5.18, 9.02, 3.98], "O101": [2.96, 7.53, 5.2], "O102": [1.43, 1.04, 6.93], "O103": [5.89, 2.27, 9.2], "O104": [5.72, 7.63, 9.23], "O105": [1.58, 5.5, 3.81], "O106": [10.02, 0.15, 2.51], "O107": [4.37, 0.39, 0.47], "O108": [6.69, 6.85, 4.54], "O109": [6.06, 3.04, 1.57], "O110": [4.11, 6.49, 2.99], "N111": [5.95, 1.74, 5.57]}}, "gap_in_hse06_ev": 5.44, "gap_in_r2scan_ev": 4.34, "levels": [{"charges": "+1/0", "above_valence_edge_in_hse06_ev": 1.96, "below_conduction_edge_in_hse06_ev": 3.48, "above_valence_edge_in_r2scan_ev": 1.09}, {"charges": "0/−1", "above_valence_edge_in_hse06_ev": 3.09, "below_conduction_edge_in_hse06_ev": 2.35, "above_valence_edge_in_r2scan_ev": 2.1}, {"charges": "−1/−2", "above_valence_edge_in_hse06_ev": 3.01, "below_conduction_edge_in_hse06_ev": 2.42, "above_valence_edge_in_r2scan_ev": 2.14}, {"charges": "−2/−3", "above_valence_edge_in_hse06_ev": 4.38, "below_conduction_edge_in_hse06_ev": 1.06, "above_valence_edge_in_r2scan_ev": 3.55}, {"charges": "0/−2", "above_valence_edge_in_hse06_ev": 3.05, "below_conduction_edge_in_hse06_ev": 2.39, "above_valence_edge_in_r2scan_ev": 2.12}], "vertical_levels": [{"from_charge": "+1", "to_charge": "0", "above_valence_edge_in_hse06_ev": 5.21, "below_conduction_edge_in_hse06_ev": 0.23}, {"from_charge": "0", "to_charge": "−1", "above_valence_edge_in_hse06_ev": 4.81, "below_conduction_edge_in_hse06_ev": 0.62}, {"from_charge": "−1", "to_charge": "0", "above_valence_edge_in_hse06_ev": 1.33, "below_conduction_edge_in_hse06_ev": 4.11}, {"from_charge": "−2", "to_charge": "−1", "above_valence_edge_in_hse06_ev": 0.53, "below_conduction_edge_in_hse06_ev": 4.9}, {"from_charge": "−2", "to_charge": "−3", "above_valence_edge_in_hse06_ev": 5.68, "below_conduction_edge_in_hse06_ev": -0.24, "notes_on_hse06": ["Here it lies within the conduction band."]}, {"from_charge": "−3", "to_charge": "−2", "above_valence_edge_in_hse06_ev": 3.01, "below_conduction_edge_in_hse06_ev": 2.43}], "u_by_charge_in_hse06_ev": {"0": 1.13, "−1": -0.08, "−2": 1.36}, "states_in_hse06": [{"charge": "+1", "unpaired_electrons": 2, "carriers": "on or beside the defect", "lowest_of_the_charges_tried_at_fermi_levels": "below 1.96 eV", "formation_energy_in_hse06_ev": 2.07, "formation_energy_in_r2scan_ev": 2.86, "correction_included_in_hse06_ev": 0.16, "bonds_of_the_added_N": "O at 1.23, Al at 1.91 Å", "new_bonds_between_anions": ["O45–N111 at 1.23 Å"], "atoms_with_most_spin": [{"atom": "N111", "spin": 1.23}, {"atom": "O45", "spin": 0.59, "from_the_added_atom_angstrom": 1.2, "bonds": "N at 1.23, Al at 2.19 Å"}], "other_minima": [{"uncorrected_energy_over_this_in_hse06_ev": 0.31, "unpaired_electrons": 0}, {"uncorrected_energy_over_this_in_hse06_ev": 0.38, "unpaired_electrons": 2}], "unpaired_electrons_tried_in_either_method": [0, 2], "starts": {"HSE06": 3, "r²SCAN": 22}, "largest_force_ev_per_angstrom": 0.03, "relaxed_positions_of_atoms_that_moved_over_0.15_angstrom": {"Al3": [8.14, 6.22, 5.1], "Al5": [5.75, 7.2, 2.86], "Al8": [0.02, 8.31, 0.73], "Al9": [9.56, 3.4, 1.07], "Al12": [8.59, 6.86, 2.41], "Al16": [1.81, 2.83, 1.35], "Al17": [3.21, 8.17, 3.54], "Al21": [6.72, 4.65, 1.24], "Al23": [0.7, 6.88, 4.25], "Al33": [4.32, 2.39, 1.52], "Al35": [7.41, 2.19, 2.02], "Al42": [2.95, 5.3, 2.57], "Al44": [2.88, 1.38, 3.84], "O45": [5.53, 4.63, 3.08], "O46": [2.21, 10.02, 4.48], "O47": [4.46, 1.28, 3.0], "O49": [6.99, 6.3, 1.9], "O53": [3.25, 9.33, 2.12], "O62": [0.47, 3.54, 2.33], "O66": [3.12, 3.2, 10.95], "O70": [1.34, 8.05, 3.09], "O72": [3.17, 3.54, 2.53], "O74": [9.89, 6.74, 1.26], "O85": [8.15, 3.92, 2.0], "O86": [2.17, 5.33, 0.98], "O97": [1.95, 1.31, 2.3], "O98": [9.82, 4.71, 10.46], "O100": [5.1, 8.84, 3.81], "O107": [4.45, 0.6, 0.46], "O108": [6.7, 7.0, 4.39], "O109": [5.96, 2.95, 1.27], "O110": [4.01, 6.71, 2.79], "N111": [5.52, 3.76, 3.94]}}, {"charge": "0", "unpaired_electrons": 1, "carriers": "on or beside the defect", "lowest_of_the_charges_tried_at_fermi_levels": "above 1.96 eV and below 3.05 eV", "formation_energy_in_hse06_ev": 4.03, "formation_energy_in_r2scan_ev": 3.95, "bonds_of_the_added_N": "O at 1.37, Al at 1.89, Al at 1.94 Å", "new_bonds_between_anions": ["O47–N111 at 1.37 Å"], "atoms_with_most_spin": [{"atom": "N111", "spin": 0.7}, {"atom": "O47", "spin": 0.23, "from_the_added_atom_angstrom": 1.4, "bonds": "N at 1.37, Al at 1.85, Al at 1.87 Å"}], "other_minima": [{"uncorrected_energy_over_this_in_hse06_ev": 0.27, "unpaired_electrons": 1}, {"uncorrected_energy_over_this_in_hse06_ev": 1.23, "unpaired_electrons": 3}], "unpaired_electrons_tried_in_either_method": [1, 3], "starts": {"HSE06": 4, "r²SCAN": 35}, "largest_force_ev_per_angstrom": 0.016, "relaxed_positions_of_atoms_that_moved_over_0.15_angstrom": {"Al20": [0.97, 3.87, 4.03], "Al37": [4.89, 9.85, 2.26], "Al44": [2.49, 1.24, 4.28], "O46": [1.75, 9.95, 4.65], "O47": [4.88, 1.19, 2.97], "O50": [10.1, 3.8, 5.0], "O94": [2.02, 2.77, 4.97], "O95": [7.02, 0.34, 2.03], "O97": [2.13, 1.25, 2.53], "N111": [4.33, 1.62, 4.15]}}, {"charge": "−1", "unpaired_electrons": 0, "carriers": "on or beside the defect", "formation_energy_in_hse06_ev": 7.12, "formation_energy_in_r2scan_ev": 6.04, "correction_included_in_hse06_ev": 0.2, "bonds_of_the_added_N": "O at 1.57, Al at 1.83, Al at 1.88 Å", "new_bonds_between_anions": ["O47–N111 at 1.57 Å"], "other_minima": [{"uncorrected_energy_over_this_in_hse06_ev": 0.04, "unpaired_electrons": 2}, {"uncorrected_energy_over_this_in_hse06_ev": 0.57, "unpaired_electrons": 0}], "unpaired_electrons_tried_in_either_method": [0, 2], "starts": {"HSE06": 3, "r²SCAN": 30}, "largest_force_ev_per_angstrom": 0.021, "relaxed_positions_of_atoms_that_moved_over_0.15_angstrom": {"Al20": [0.97, 3.86, 4.02], "Al33": [4.83, 2.95, 2.99], "Al37": [4.88, 9.9, 2.25], "Al44": [2.71, 1.31, 4.2], "O45": [5.54, 4.32, 3.89], "O47": [4.76, 1.18, 2.81], "O50": [10.08, 3.83, 4.98], "O94": [1.99, 2.74, 4.97], "O95": [7.07, 0.34, 2.03], "O107": [4.36, 0.27, 0.36], "N111": [4.5, 1.63, 4.29]}}, {"charge": "−2", "unpaired_electrons": 1, "carriers": "on or beside the defect", "lowest_of_the_charges_tried_at_fermi_levels": "above 3.05 eV and below 4.38 eV", "formation_energy_in_hse06_ev": 10.13, "formation_energy_in_r2scan_ev": 8.18, "correction_included_in_hse06_ev": 0.78, "bonds_of_the_added_N": "Al at 1.81, Al at 1.91, Al at 1.94 Å", "atoms_with_most_spin": [{"atom": "N111", "spin": 0.86}], "other_minima": [{"uncorrected_energy_over_this_in_hse06_ev": 0.19, "unpaired_electrons": 1}, {"uncorrected_energy_over_this_in_hse06_ev": 3.09, "unpaired_electrons": 1, "carriers": "some trapped elsewhere in the film"}], "unpaired_electrons_tried_in_either_method": [1], "starts": {"HSE06": 3, "r²SCAN": 25}, "largest_force_ev_per_angstrom": 0.023, "relaxed_positions_of_atoms_that_moved_over_0.15_angstrom": {"Al3": [7.9, 6.1, 5.0], "Al5": [5.68, 6.68, 2.69], "Al6": [1.9, 2.81, 6.76], "Al10": [8.46, 3.01, 4.82], "Al12": [8.64, 6.87, 2.35], "Al17": [3.4, 8.39, 3.81], "Al20": [0.86, 3.87, 4.0], "Al21": [6.84, 4.62, 1.3], "Al25": [1.93, 8.71, 6.06], "Al26": [5.5, 0.61, 9.82], "Al31": [1.4, 10.0, 2.91], "Al33": [4.95, 3.22, 2.69], "Al34": [5.7, 4.08, 5.64], "Al39": [6.3, 8.6, 5.01], "Al43": [4.83, 3.12, 8.32], "Al44": [3.16, 2.08, 3.84], "O45": [5.55, 4.9, 2.62], "O46": [2.11, 9.62, 4.51], "O47": [4.54, 1.41, 2.88], "O48": [7.35, 4.43, 5.03], "O49": [7.17, 6.37, 1.66], "O50": [9.95, 3.8, 4.93], "O53": [3.17, 9.34, 2.22], "O54": [8.09, 1.8, 3.57], "O59": [5.68, 8.3, 1.45], "O63": [7.14, 4.97, 10.36], "O72": [3.15, 3.69, 2.65], "O74": [9.87, 6.61, 1.18], "O75": [8.25, 7.21, 6.3], "O81": [6.83, 9.89, 10.39], "O90": [6.08, 3.2, 7.09], "O94": [1.95, 2.78, 4.95], "O97": [2.02, 1.41, 2.57], "O100": [5.02, 9.18, 3.97], "O101": [2.98, 7.42, 5.31], "O107": [4.46, 0.26, 0.34], "O108": [6.57, 7.03, 4.23], "O109": [6.07, 2.91, 1.36], "O110": [3.89, 6.84, 2.94], "N111": [4.69, 3.01, 4.58]}}, {"charge": "−3", "unpaired_electrons": 0, "lowest_of_the_charges_tried_at_fermi_levels": "above 4.38 eV", "formation_energy_in_hse06_ev": 14.51, "formation_energy_in_r2scan_ev": 11.74, "correction_included_in_hse06_ev": 1.94, "bonds_of_the_added_N": "Al at 1.74, Al at 1.84, Al at 1.86 Å", "other_minima": [{"uncorrected_energy_over_this_in_hse06_ev": 0.36, "unpaired_electrons": 0}], "unpaired_electrons_tried_in_either_method": [0], "starts": {"HSE06": 2, "r²SCAN": 13}, "largest_force_ev_per_angstrom": 0.023, "relaxed_positions_of_atoms_that_moved_over_0.15_angstrom": {"Al1": [9.78, 7.76, 7.15], "Al3": [7.87, 6.1, 5.01], "Al5": [5.67, 6.68, 2.69], "Al6": [1.93, 2.81, 6.76], "Al10": [8.42, 3.03, 4.82], "Al12": [8.63, 6.87, 2.35], "Al17": [3.39, 8.38, 3.81], "Al20": [0.85, 3.85, 4.0], "Al21": [6.83, 4.61, 1.32], "Al25": [1.94, 8.66, 6.07], "Al26": [5.5, 0.6, 9.81], "Al31": [1.4, 10.01, 2.93], "Al33": [4.99, 3.21, 2.82], "Al34": [5.63, 4.06, 5.62], "Al37": [4.82, 10.18, 2.32], "Al39": [6.29, 8.61, 5.01], "Al43": [4.85, 3.12, 8.32], "Al44": [3.23, 2.11, 3.91], "O45": [5.56, 4.91, 2.63], "O46": [2.1, 9.56, 4.52], "O47": [4.45, 1.42, 2.75], "O48": [7.33, 4.43, 5.04], "O49": [7.16, 6.37, 1.65], "O50": [9.92, 3.81, 4.9], "O53": [3.15, 9.33, 2.22], "O54": [8.11, 1.79, 3.57], "O55": [3.48, 2.33, 7.62], "O57": [4.96, 5.54, 6.17], "O59": [5.67, 8.29, 1.45], "O63": [7.13, 4.93, 10.38], "O72": [3.15, 3.7, 2.63], "O74": [9.87, 6.61, 1.19], "O75": [8.24, 7.2, 6.31], "O76": [7.14, 5.73, 8.17], "O78": [4.44, 4.65, 9.0], "O80": [2.14, 4.86, 6.77], "O81": [6.83, 9.88, 10.38], "O90": [6.11, 3.25, 7.13], "O94": [1.92, 2.78, 4.97], "O97": [1.98, 1.41, 2.64], "O100": [5.01, 9.19, 3.97], "O101": [3.01, 7.39, 5.33], "O103": [5.98, 2.15, 9.26], "O107": [4.45, 0.22, 0.32], "O108": [6.57, 7.05, 4.23], "O109": [6.07, 2.92, 1.41], "O110": [3.89, 6.84, 2.95], "N111": [4.72, 2.96, 4.62]}}]}